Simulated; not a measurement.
{"formula": "Ba6P2N", "space_group": "P2_1/c", "property": "Bader charges", "method": {"name": "r²SCAN+rVV10, with Bader's analysis of the density", "program": "our DFT code", "known_error": "In our tests on over 100 crystals, our DFT code's and VASP's mean charges of an element differed by 0.01 e in the median, and by about 0.3 e at most, in perchlorates, where our DFT code's match a calculation with all the electrons."}, "notes": ["Sites are numbered by element in the order of the structure's list, and are given only where an element's atoms differ by 0.05 e or more.", "A Bader charge is not an oxidation state: in a salt it's usually smaller, and in an alloy it also counts how the atoms share the space.", "Our own script averages the atoms' charges, and gives any maximum of the density on a bond between two like atoms of a non-metal or metalloid to those atoms.", "The remaining notes are on the crystal's structure and ground state.", "r²SCAN+rVV10 can choose the wrong magnetic order, or give one to a crystal that really has none."], "caution": "The crystal's structure or ground state is in some doubt; see the notes after the results.", "values": {"mean_charges_e": {"Ba": 0.97, "P": -1.94, "N": -1.81}, "charges_of_unlike_sites_e": {"Ba1": 0.77, "Ba2": 1.02, "Ba3": 1.12}, "mean_basin_volumes_Å3": {"Ba": 35.2, "P": 41.8, "N": 19.1}, "electrons_outside_the_atoms_per_formula_unit": 0.14}, "structure": {"cell": {"a": 7.344, "b": 8.719, "c": 12.109, "beta": 124.95}, "sites": [["Ba", "4e", 0.1231, 0.0397, 0.2483], ["Ba", "4e", 0.2056, 0.7049, 0.0593], ["Ba", "4e", 0.3693, 0.1527, 0.0565], ["P", "4e", 0.3029, 0.1153, 0.7437], ["N", "2a", 0, 0, 0]], "relaxed_in": "r²SCAN+rVV10", "starting_structure": "a calculated one from the Alexandria database"}, "ground_state": {"method": "r²SCAN+rVV10", "program": "our DFT code", "energy_above_hull_meV_per_atom": 16, "magnetic_order": "ferromagnetic", "kind_of_order_is_decided_in_this_method": false}, "notes_on_the_results": {"notes": ["The density has maxima away from the nuclei, whose 0.14 electrons per formula unit belong to no atom.", "The remaining notes are on the crystal's structure and ground state.", "A distortion to a lower symmetry shifts atoms by up to 0.03 Å, which is averaged out in the structure that is given.", "In r²SCAN+rVV10, a gap as narrow as this crystal's is often half the real one, or less."]}, "run_times": {"this_property": ["Our DFT code, r²SCAN+rVV10 single point with Bader charges (18 atoms, 60 k-points, spin-polarised): 2.0 min on 16 vCPUs (AMD EPYC)."]}}